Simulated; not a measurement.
{"formula": "LaMn2Si2", "space_group": "I4/mmm", "property": "relaxed structure and formation energy", "method": {"name": "r²SCAN", "program": "dft", "known_error": "On magnetic metals in our tests, it missed measured formation enthalpies by 0.08 eV per atom and volumes by 2% on average."}, "notes": ["A learned potential took the relaxation's first steps, and DFT finished it. No distortion of lower symmetry was looked for, except any that an order of spins or orbitals brings, so the crystal may be unstable against one.", "The hull is built from a list of measured and predicted phases of these elements, in the same method. Most of those were relaxed by a learned potential and then loosely by DFT, which in a few left the potential's cell as it was.", "In our tests the cohesive energies of 22 transition metals missed by 0.4 eV per atom on average, and a compound carries its elements' errors in proportion.", "The states at the Fermi level are averaged over about 0.1 eV.", "The formation energy is relative to double hcp La, antiferromagnetic δ-Mn (lower in r²SCAN than its usual form) and diamond Si.", "r²SCAN can give a metal moments that are too large, or that the real one lacks, and can choose the wrong order.", "r²SCAN's large moments on Mn made several metals' volumes over 5% too large in our tests."], "caution": "Some of these results are doubtful; see the notes after them.", "values": {"formation_energy_eV_per_atom": -0.631, "energy_above_hull_meV_per_atom": 0, "cohesive_energy_eV_per_atom": 4.58, "band_gap_eV": 0.0, "states_at_fermi_level_per_eV_per_atom": 0.58, "unenhanced_sommerfeld_coefficient_mJ_per_K2_per_mol_of_atoms": 1.37, "density_g_per_cm3": 5.48, "volume_Å3_per_atom": 18.49, "magnetic_order": "antiferromagnetic", "kind_of_order_is_decided_in_this_method": true, "net_moment_μB_per_formula_unit": 0.0, "dimensions_of_bonding": 3, "is_polar": false, "nearest_neighbours_Å": {"Si–Si": 2.49, "Mn–Si": 2.51, "La–Si": 3.22}, "neighbours": {"La": "8 Si at 3.22 Å and 8 Mn at 3.36 Å", "Mn": "4 Si at 2.51 Å, 4 Mn at 2.97 Å and 4 La at 3.36 Å", "Si": "1 Si at 2.49 Å, 4 Mn at 2.51 Å and 4 La at 3.22 Å"}, "lowest_mixture_of_other_formulas": [{"formula": "LaMnSi", "space_group": "P4/nmm", "share_of_atoms": 0.36, "formation_energy_eV_per_atom": -0.609, "structure_is_from": "the Materials Project"}, {"formula": "Mn5Si3", "space_group": "P6_3/mcm", "share_of_atoms": 0.32, "formation_energy_eV_per_atom": -0.378, "structure_is_from": "the Materials Project"}, {"formula": "LaMnSi2", "space_group": "Cmcm", "share_of_atoms": 0.32, "formation_energy_eV_per_atom": -0.658, "structure_is_from": "the Materials Project"}], "energy_above_that_mixture_meV_per_atom": -80}, "measured": ["Measured at an unlisted temperature: a = 4.108 Å and c = 10.685 Å (Rossi et al., Journal of the Less-Common Metals 59, 79, 1978; COD 1539057). The relaxed volume is 2.6% larger. In the measured cell, the relaxed fractional coordinates put every atom within 0.01 Å of its measured place.", "The measured magnetic order is ferromagnetic, canted, with large antiferromagnetic components too, at 3 K, by neutron diffraction, on a powder (Siebeneichler et al., Scientific Reports, 2022).", "The measured net moment is 3.44 ± 0.08 μB per formula unit, the ferromagnetic component of a canted order, at 3 K, by neutron diffraction, on a powder (Siebeneichler et al., Scientific Reports, 2022).", "The measured ordered moment of its Mn atoms is about 2.4 μB, the total moment in a canted structure, at 2 K, by neutron diffraction (Venturini et al., Journal of Alloys and Compounds, 1994).", "A real order can be non-collinear, or repeat over a longer distance than any of the few arrangements that are calculated.", "A measured moment includes the orbital part, which a calculation without spin–orbit coupling leaves out.", "An ordered moment that is measured by neutrons includes the orbital part, and in an antiferromagnet is lowered by zero-point fluctuations of the spins, while a calculated one is the spin within a sphere.", "Measured: net moment 0.688 μB/atom (give or take 0.08, the ferromagnetic component of a canted order, at 3 K, by neutron diffraction, on a powder).", "Measured: saturation moment per atom 0.616 μB (ThCr2Si2 type, powder, 4.2 K, at 20 kOe, Faraday method).", "Measured: volume 18.03 Å³/atom (diffraction)."], "structure": {"cell": {"a": 4.197, "c": 10.499}, "sites": [["La", "2a", 0, 0, 0], ["Mn", "4d", 0, 0.5, 0.25], ["Si", "4e", 0, 0, 0.3812]], "relaxed_in": "r²SCAN", "before_relaxation": {"source": "a measured one from the Crystallography Open Database", "space_group": "I4/mmm", "cell": {"a": 4.108, "c": 10.685}, "sites": [["La", "2a", 0, 0, 0], ["Mn", "4d", 0, 0.5, 0.25], ["Si", "4e", 0, 0, 0.381]]}}, "notes_on_the_results": {"notes": ["Learned potentials relaxed some other structures of this formula and put them higher, and DFT didn't calculate them, so one may still be lower."]}, "run_times": {"relaxation_and_ground_state": ["r²SCAN single point, 23 runs: from 6 s (5 atoms, 512 k-points, light settings) to 98 s (10 atoms, 256 k-points, spin-polarised, light settings) on 4 vCPUs (AMD EPYC), summing to 8.0 min.", "r²SCAN single point, 4 runs (spin-polarised): from 6 s (20 atoms, 128 k-points, light settings) to 17 s (10 atoms, 288 k-points, light settings) on 16 vCPUs (AMD EPYC), summing to 43 s.", "r²SCAN relaxation, 3 runs (5 atoms, spin-polarised): from 24 s (400 k-points, 2 steps) to 65 s (400 k-points, 6 steps) on 4 vCPUs (AMD EPYC), summing to 2.1 min.", "r²SCAN relaxation, 4 runs (spin-polarised): from 22 s (10 atoms, 256 k-points, 7 steps) to 2.5 min (20 atoms, 128 k-points, 8 steps) on 16 vCPUs (AMD EPYC), summing to 4.4 min.", "r²SCAN single point with band energies (5 atoms, 1,152 k-points, bands at 210 k-points, spin-polarised): 10 s on 16 vCPUs (AMD EPYC).", "Together these used 2.1 vCPU-hours."]}}